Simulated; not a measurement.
{"formula": "TiSe", "space_group": "P6_3/mmc", "property": "surface energy and work function", "of": {"face": "(0 0 0 1)", "termination": "half a plane of Se, with Ti at 1.65 Å beneath it as cut"}, "method": {"name": "r²SCAN on a slab", "program": "dft", "known_error": "In our r²SCAN tests on four faces of Fe and Ni, work functions were 0.25 to 1.0 eV too low, and Fe's mean surface energy matched measurement; other magnets' are untested."}, "notes": ["The slab was started in the crystal's magnetic order, and no other was tried at the face.", "The surface stress is rough: in our test on one face of a metal, it went from 0.8 to 1.9 N/m with the mesh and the thickness.", "The moments are sizes, for each element's outermost atoms, however deep those lie. Each is within a sphere whose radius is about 0.4 of its atom's shortest bond, so a change in that bond at the face changes the value by that alone.", "The cut leaves half of one plane on each side, and a face that ends in a whole plane can have very different values.", "The cut breaks 27.5 Ti–Se (2.63 to 2.64 Å) and 9.2 Ti–Ti (3.31 Å) bonds per nm², for the two new faces together.", "The slab is bare and stoichiometric. A learned potential (PET-OMat) chose its cut and starting positions, from which r²SCAN relaxed it. A reconstruction may have been missed, and no other thickness was tried.", "The remaining notes are on the crystal's structure and ground state.", "A real form can lie above another if it is made at high pressure or temperature. DFT can also misrank two forms, as r²SCAN puts rutile above anatase, and hcp Co above bcc.", "A non-collinear magnetic order, of which none was calculated, may be lower.", "Without a U, r²SCAN can turn an insulating sulfide or selenide with moments into a metal, as r²SCAN did GaV₄S₈ in our tests, though most such metals had no gap in HSE06 either."], "caution": "The crystal's structure or ground state is in some doubt; see the notes after the results.", "structure": {"cell": {"a": 3.549, "c": 6.62}, "sites": [["Ti", "2a", 0, 0, 0], ["Se", "2c", "1/3", "2/3", 0.25]], "relaxed_in": "r²SCAN", "starting_structure": "a measured one from the Crystallography Open Database", "slab": {"atoms": 32, "thickness_A": 13.2, "surface_cell": {"a": 6.12, "b": 7.13, "gamma": 90.0}}}, "values": {"surface_energy_J_per_m2": 1.27, "work_function_eV": 4.7, "tensile_surface_stress_averaged_over_directions_N_per_m": 1.1, "outer_atoms_move_out_from_slab_middle_A": {"Se": -0.06}, "moment_within_spheres_of_topmost_atoms_μB": {"Ti": 0.82}, "their_moment_within_spheres_in_the_crystal_μB": {"Ti": 1.02}}, "ground_state": {"method": "r²SCAN", "program": "dft", "energy_above_hull_meV_per_atom": 34, "magnetic_order": "antiferromagnetic"}, "notes_on_the_results": {"notes": ["The remaining notes are on the crystal's structure and ground state.", "Its volume ends 6% larger and its cell's c ends 6% longer than in the measured structure from which it began, which is beyond the usual error.", "The crystal lies 34 meV per atom above another structure of this formula, one built by analogy with a form of TiS, in space group P-6m2.", "Only some starts reach its moments, and DFT often gives such a metal moments that the real one lacks, so this one's may not be real.", "In its magnetic order, a distortion strains the crystal by up to 0.4%, which is averaged out in the structure that is given."]}, "run_times": {"this_property": ["The learned potential PET-OMat, first guess at the structure, which DFT may not use (8 atoms): 9 s on 4 vCPUs (AMD EPYC).", "The learned potential PET-OMat, screening and relaxations of candidate slabs, 3 runs (at most 96 atoms): from 42 s (1 face) to 3.1 min (13 faces) on 16 vCPUs (AMD EPYC), summing to 5.5 min.", "r²SCAN relaxation in a fixed cell, 3 runs (spin-polarised, cell with vacuum): from 47 s (16 atoms, 66 k-points, 5 steps) to 4.2 min (32 atoms, 30 k-points, 6 steps) on 16 vCPUs, summing to 9.1 min.", "r²SCAN single point, 6 runs (spin-polarised): from 20 s (8 atoms, 1,584 k-points) to 3.8 min (32 atoms, 64 k-points, cell with vacuum) on 16 vCPUs (AMD EPYC), summing to 9.3 min.", "r²SCAN single point with band energies (32 atoms, 64 k-points, bands at 20 k-points, spin-polarised, cell with vacuum): 4.1 min on 16 vCPUs (AMD EPYC).", "Together these used 7.5 vCPU-hours.", "These runs were for 3 cuts of its faces together."]}}